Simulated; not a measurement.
{"formula": "Mn4InC2As", "space_group": "P-6m2", "property": "Bader charges", "method": {"name": "r²SCAN, with Bader's analysis of the density", "program": "our DFT code", "known_error": "In our tests on over 100 crystals, our DFT code's and VASP's mean charges of an element differed by 0.01 e in the median, and by about 0.3 e at most, in perchlorates, where our DFT code's match a calculation with all the electrons."}, "notes": ["Sites are numbered by element in the order of the structure's list, and are given only where an element's atoms differ by 0.05 e or more.", "A Bader charge is not an oxidation state: in a salt it's usually smaller, and in an alloy it also counts how the atoms share the space.", "Our own script averages the atoms' charges, and gives any maximum of the density on a bond between two like atoms of a non-metal or metalloid to those atoms.", "Electrons between the atoms, as in an electride, count as an atom's unless the density has a maximum there.", "The remaining notes are on the crystal's structure and ground state.", "r²SCAN can give a metal moments that are too large, or that the real one lacks, and can choose the wrong order."], "values": {"mean_charges_e": {"Mn": 0.9, "In": -0.17, "C": -1.4, "As": -0.64}, "charges_of_unlike_sites_e": {"Mn1": 0.98, "Mn2": 0.83}, "mean_basin_volumes_Å3": {"Mn": 9.7, "In": 20.5, "C": 10.2, "As": 17.2}}, "structure": {"cell": {"a": 3.041, "c": 12.104}, "sites": [["Mn", "2g", 0, 0, 0.354], ["Mn", "2h", "1/3", "2/3", 0.1879], ["In", "1a", 0, 0, 0], ["C", "2i", "2/3", "1/3", 0.2619], ["As", "1d", "1/3", "2/3", 0.5]], "relaxed_in": "r²SCAN", "starting_structure": "a calculated one from the Open Quantum Materials Database"}, "ground_state": {"method": "r²SCAN", "program": "our DFT code", "energy_above_hull_meV_per_atom": 126, "magnetic_order": "antiferromagnetic"}, "run_times": {"this_property": ["Our DFT code, r²SCAN single point with Bader charges (8 atoms, 1,024 k-points, spin-polarised): 34 s on 16 vCPUs (Intel Xeon)."]}}